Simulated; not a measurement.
{"formula": "WNi4Pt5", "space_group": "P4/mmm", "property": "orbital make-up of the electronic states", "method": {"name": "r²SCAN, with Löwdin's projections of the states", "program": "our DFT code", "known_error": "In our tests on 61 crystals, our DFT code and VASP agreed within 0.05 eV on a centre and 1 point on a share nine times in ten, but another choice of orbitals often changes a share by 10 to 60% of itself, and typically moves a centre by 0.1 eV, or by 0.3 for an early metal's d and 0.7 for a metal's p."}, "notes": ["Our DFT code projects the states on free atoms' orbitals, made orthogonal by Löwdin's method, and our own script averages over energy, so counts and shares are approximate.", "A shell's centre is the mean energy of the middle 80% of its filled states, over all its element's atoms, and its marks are the means around their 10% and 90% points. Its count includes its share of the bonds, so a formally empty shell has one too.", "Energies are from the Fermi level, and states are counted down to −12 eV, or −17 for W 5d. A shell may have gaps between its marks, so its centre is a mean and needn't be a level. Weight in a distant band can pull a mark far out, and the centre too.", "Densities of states are of both spins, and are converged to about 5%, except beside narrow peaks and in dips. Those at the Fermi level are averaged over about 0.1 eV, so beside a steep edge they take in its tail.", "The rest of the states lies in shells that aren't named, such as most elements' outer s, or in no orbital, as between the atoms. Most metals' empty p shells aren't projected on, so their neighbours' counts and shares take in part of that weight.", "These states are calculated without spin–orbit coupling, which would split Pt 5d and W 5d.", "The remaining notes are on the crystal's structure and ground state.", "r²SCAN can give a metal moments that are too large, or that the real one lacks, and can choose the wrong order."], "caution": "The crystal's structure or ground state is in some doubt; see the notes after the results.", "values": {"filled_shells": {"W 5d": {"electrons_per_atom": 4.9, "centre_eV": -3.47, "lower_mark_eV": -6.7, "upper_mark_eV": -0.6}, "Ni 3d": {"electrons_per_atom": 8.7, "centre_eV": -1.99, "lower_mark_eV": -4.3, "upper_mark_eV": -0.5}, "Pt 5d": {"electrons_per_atom": 9.0, "centre_eV": -3.93, "lower_mark_eV": -6.2, "upper_mark_eV": -1.2}}, "states_at_the_fermi_level_per_eV_per_atom": 0.94, "mean_states_per_eV_per_atom_in_ranges_from_the_fermi_level": {"−1.5 to 0 eV": 1.48, "−0.3 to 0 eV": 1.03, "0 to 0.3 eV": 0.94, "0 to 1.5 eV": 0.62}, "shares_at_the_fermi_level_percent": {"Ni 3d": 54, "Pt 5d": 28, "W 5d": 8, "the rest": 9}, "states_at_the_fermi_level_per_eV_per_atom_of_its_element": {"W 5d": 0.8, "Ni 3d": 1.27, "Pt 5d": 0.53}}, "structure": {"cell": {"a": 2.727, "c": 18.241}, "sites": [["W", "1a", 0, 0, 0], ["Ni", "2g", 0, 0, 0.2101], ["Ni", "2g", 0, 0, 0.4026], ["Pt", "1d", 0.5, 0.5, 0.5], ["Pt", "2h", 0.5, 0.5, 0.1076], ["Pt", "2h", 0.5, 0.5, 0.306]], "relaxed_in": "r²SCAN", "starting_structure": "a calculated one from the Alexandria database"}, "ground_state": {"method": "r²SCAN", "program": "our DFT code", "energy_above_hull_meV_per_atom": 48, "magnetic_order": "antiferromagnetic", "kind_of_order_is_decided_in_this_method": false}, "notes_on_the_results": {"notes": ["Within 1.5 eV of the Fermi level the density of states, per eV and atom and averaged over about 0.1 eV, is highest (1.95) at −1.45 eV. Within 1.5 eV of the Fermi level it is lowest (0.31) at +1.40 eV.", "The remaining notes are on the crystal's structure and ground state.", "The magnetic order is undecided, since the lowest states are too close to rank with confidence."]}, "run_times": {"this_property": ["Our DFT code, r²SCAN single point with density of states (20 atoms, 507 k-points, 1,728-point k-mesh for the density of states, spin-polarised): 91 s on 16 vCPUs (AMD EPYC)."]}}